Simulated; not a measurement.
{"formula": "K2CeI2Cl4", "space_group": "C2/m", "property": "band gap", "method": {"name": "HSE06, without phonons or spin–orbit coupling, but for the values that name the coupling", "program": "dft", "known_error": "In our three tests on gaps that end in an empty f level, HSE06 without spin–orbit coupling lay 0 to 1.1 eV above the measured optical gap."}, "notes": ["The change that spin–orbit coupling makes to the gap is from HSE06 made self-consistent with it.", "Coordinates of k are in the reciprocal axes of the conventional cell."], "values": {"band_gap_eV": 2.2, "gap_type": "indirect", "valence_top_at": "Γ", "conduction_bottom_at": "zone-boundary point k = (0, 0, 0.5)", "least_direct_gap_eV": 2.3, "least_direct_gap_at": "Γ", "band_gap_with_spin_orbit_eV": 1.93, "least_direct_gap_with_spin_orbit_eV": 2.0}, "structure": {"cell": {"a": 13.233, "b": 7.354, "c": 7.836, "beta": 125.05}, "sites": [["K", "4i", 0.2444, 0, 0.7949], ["Ce", "2a", 0, 0, 0], ["I", "4i", 0.2671, 0, 0.3669], ["Cl", "8j", 0.0559, 0.248, 0.8262]], "relaxed_in": "r²SCAN+rVV10", "starting_structure": "a calculated one, made by putting other elements into a structure from the Materials Project or the Crystallography Open Database and relaxing it with the learned potential PET-OMat"}, "ground_state": {"method": "r²SCAN+rVV10", "program": "dft", "energy_above_hull_meV_per_atom": 93, "band_gap_eV": 1.2, "band_gap_with_spin_orbit_eV": 1.01, "magnetic_order": "none"}, "run_times": {"this_property": ["HSE06 single point with band energies, 2 runs (9 atoms): 57 s (16 k-points, bands at 2 k-points) and 2.0 min (48 k-points, bands at 4 k-points) on 16 vCPUs (AMD EPYC).", "HSE06+SOC single point with band energies (9 atoms, 16 k-points, bands at 2 k-points): 4.9 min on 16 vCPUs (Intel Xeon).", "Together these used 2.1 vCPU-hours."]}}